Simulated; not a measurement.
{"formula": "C12H12Cl4Cu2N6", "space_group": "C2/c", "property": "effective masses", "method": {"name": "r²SCAN+rVV10 without spin–orbit coupling or phonons, as the bare bands' conductivity masses, averaged over each edge's carriers at 300 K", "program": "The DFT code and BoltzTraP2 26.3.1"}, "notes": ["A carrier's mass is the harmonic mean over directions.", "The distance to the next band is the least at one k-point, among the states within 0.1 eV of the edge.", "The moments are held in their order, which a real crystal may have lost at 300 K. Another order, even of nearly the same energy, can halve or double a heavy mass.", "Coordinates of k are in the reciprocal axes of the conventional cell.", "The remaining notes are on the crystal's structure and ground state.", "r²SCAN binds monovalent Cu in halides too weakly against divalent Cu and the metal, by 0.3 to 0.5 eV for each Cu atom in our tests against measurement. So it makes the real CuCl, CuBr and CuI unstable, and halides with less Cu too stable.", "Without a U, the gap in r²SCAN+rVV10 of a compound with moments on an open d shell can be several times too narrow.", "r²SCAN+rVV10 can choose the wrong magnetic order, or give one to a crystal that really has none."], "caution": "Some of these results are doubtful; see the notes after them.", "values": {"electron_mass_mₑ": 22, "electron_masses_by_direction_mₑ": {"at 4° from a": 12, "at 4° from the normal to the ab plane": 36, "along b": 39}, "electron_density_of_states_mass_mₑ": 10, "effective_density_of_conduction_states_at_300_K_per_cm3": 8.1e+20, "conduction_bottom_at": "zone-boundary point k = (0.5, 0.5, −0.5)", "distance_to_the_next_conduction_band_of_its_spin_eV": 0.0, "hole_mass_mₑ": 11, "hole_masses_by_direction_mₑ": {"at 2° from a": 5.9, "at 2° from the normal to the ab plane": 16, "along b": 22}, "hole_density_of_states_mass_mₑ": 7.5, "effective_density_of_valence_states_at_300_K_per_cm3": 5.1e+20, "valence_top_at": "Γ", "distance_to_the_next_valence_band_of_its_spin_eV": 0.0}, "structure": {"cell": {"a": 15.321, "b": 7.832, "c": 15.164, "beta": 115.75}, "sites": [["Cu", "8f", 0.1318, 0.1683, 0.4071], ["C", "8f", 0.0135, 0.1869, 0.6153], ["C", "8f", 0.0303, 0.2968, 0.0699], ["C", "8f", 0.0494, 0.3414, 0.1709], ["C", "8f", 0.0755, 0.2621, 0.9388], ["C", "8f", 0.0776, 0.1682, 0.5734], ["C", "8f", 0.0974, 0.3212, 0.0326], ["N", "8f", 0.0139, 0.281, 0.2997], ["N", "8f", 0.0556, 0.2189, 0.4822], ["N", "8f", 0.1259, 0.4351, 0.2253], ["H", "8f", 0.035, 0.1392, 0.6888], ["H", "8f", 0.1285, 0.2742, 0.9099], ["H", "8f", 0.1477, 0.1085, 0.6126], ["H", "8f", 0.147, 0.4457, 0.2985], ["H", "8f", 0.1668, 0.3814, 0.0751], ["H", "8f", 0.1767, 0.4663, 0.2019], ["Cl", "8f", 0.1801, 0.0419, 0.3029], ["Cl", "8f", 0.2421, 0.4551, 0.4614]], "relaxed_in": "r²SCAN+rVV10", "starting_structure": "a measured one from the Crystallography Open Database"}, "ground_state": {"method": "r²SCAN+rVV10", "program": "dft", "energy_above_hull_meV_per_atom": 215, "magnetic_order": "antiferromagnetic"}, "notes_on_the_results": {"notes": ["The gap of these bands, 1.23 eV, is well under HSE06's, 2.87, but HSE06 can overstate the gaps of such compounds, so either may be the nearer.", "The remaining notes are on the crystal's structure and ground state.", "Its volume ends 5% smaller than in the measured structure from which it began. The calculation leaves out thermal and zero-point expansion."], "on_the_method": {"known_error": "We have no test on magnets or on bands as narrow as its electrons' and holes', whose masses depend strongly on the functional, and whose real carriers often hop as small polarons."}}, "run_times": {"this_property": ["r²SCAN+rVV10 single point with band energies, 4 runs (72 atoms, 64 k-points, spin-polarised): from 83 s (bands at 42 k-points) to 5.7 min (bands at 320 k-points) on 16 vCPUs (AMD EPYC), summing to 16 min.", "BoltzTraP2, band interpolation and Boltzmann transport (72 atoms, 10 bands, 162 irreducible k-points): 6 s on 4 vCPUs (Intel Xeon).", "Together these used 4.2 vCPU-hours."]}}